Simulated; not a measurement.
{"formula": "Ca2RuSbO6", "space_group": "P2_1/c", "property": "phonon spectrum", "method": {"name": "harmonic phonons by finite displacements in r²SCAN", "program": "The DFT code for the forces and phonopy 4.13 for the interpolation, with our own scripts for the force constants and sums", "known_error": "In our tests of r²SCAN on magnetic insulators, mostly with a U, the highest optical frequency at Γ, without any longitudinal shift, was typically 1% from the measured one and at worst 35% (17 crystals), and the entropy, which lacks the spins' part, up to 22% too low (4)."}, "notes": ["The force constants are from frozen waves at 8 distinct wavevectors, on a superlattice that is at least 10 Å across.", "The LO–TO splitting is from Born charges and ε∞ found by perturbation theory with PBEsol+U, on the crystal as relaxed in PBEsol+U, with a U of 3.5 eV on Ru, so the longitudinal modes and the highest frequency are less sure than the rest.", "The optical frequencies at Γ are without the shift of the longitudinal modes.", "The sums over the modes are given whether or not the crystal survives to each temperature, and leave out anharmonicity, thermal expansion and the spins' part.", "An instability between the calculated wavevectors could be missed, as could a weak one to a uniform strain.", "The Debye temperature is that of a Debye spectrum with the same mean frequency, and can lie far from the usual one, which rests on the sound waves.", "The dispersion's lines are in the reciprocal axes of the conventional cell, and run from Γ up to the wave that doubles the primitive cell. A point with * is interpolated, which is least sure for the lowest branches, and can make a real mode imaginary. At ζ = 0 the longitudinal modes have their shift for that direction.", "Wavevectors q are in the reciprocal axes of the conventional cell.", "The values leave out spin–orbit coupling.", "The remaining notes are on the crystal's structure and ground state.", "The magnetic orders were compared without spin–orbit coupling, which is strong on Ru, and can change which is lowest.", "r²SCAN can choose the wrong magnetic order, or give one to a crystal that really has none."], "caution": "The crystal's structure or ground state is in some doubt; see the notes after the results.", "values": {"has_imaginary_modes": false, "highest_frequency_cm-1": 686, "optical_frequencies_at_gamma_cm-1": [112, 129, 152, 166, 168, 171, 172, 178, 183, 188, 191, 192, 207, 216, 217, 226, 232, 234, 251, 258, 263, 264, 281, 283, 284, 292, 297, 303, 324, 326, 346, 353, 380, 390, 395, 422, 436, 440, 444, 447, 451, 451, 456, 481, 499, 543, 548, 558, 559, 569, 581, 589, 603, 604, 646, 658, 666], "highest_longitudinal_frequency_at_gamma_cm-1": 686, "frequencies_at_zone_boundary_cm-1": {"q = (0, 0, 1/2)": [71, 71, 82, 82, 140, 140, 148, 148, 172, 172, 189, 189, 197, 197, 204, 204, 224, 224, 232, 232, 236, 236, 245, 245, 273, 273, 284, 284, 310, 310, 314, 314, 342, 342, 370, 370, 388, 388, 428, 428, 433, 433, 464, 464, 471, 471, 486, 486, 545, 545, 560, 560, 578, 578, 601, 601, 648, 648, 672, 672], "q = (1/2, 0, 1/2)": [97, 97, 104, 104, 139, 139, 150, 150, 160, 160, 170, 170, 198, 198, 213, 213, 222, 222, 224, 224, 233, 233, 251, 251, 261, 261, 284, 284, 292, 292, 311, 311, 353, 353, 370, 370, 402, 402, 408, 408, 426, 426, 460, 460, 484, 484, 506, 506, 538, 538, 566, 566, 584, 584, 591, 591, 648, 648, 672, 672], "q = (0, 1/2, 0)": [100, 100, 109, 109, 142, 142, 148, 148, 154, 154, 187, 187, 192, 192, 203, 203, 206, 206, 224, 224, 241, 241, 246, 246, 266, 266, 281, 281, 304, 304, 323, 323, 338, 338, 377, 377, 398, 398, 432, 432, 447, 447, 453, 453, 460, 460, 499, 499, 537, 537, 567, 567, 575, 575, 596, 596, 647, 647, 668, 668], "q = (0, 1/2, 1/2)": [104, 104, 117, 117, 119, 119, 144, 144, 157, 157, 182, 182, 201, 201, 215, 215, 227, 227, 231, 231, 239, 239, 247, 247, 263, 263, 274, 274, 304, 304, 312, 312, 353, 353, 369, 369, 403, 403, 422, 422, 429, 429, 468, 468, 477, 477, 491, 491, 531, 531, 550, 550, 579, 579, 604, 604, 642, 642, 676, 676], "q = (1/2, 1/2, 1/2)": [104, 104, 113, 113, 148, 148, 154, 154, 162, 162, 164, 164, 181, 181, 202, 202, 203, 203, 214, 214, 225, 225, 242, 242, 247, 247, 281, 281, 330, 330, 336, 336, 351, 351, 380, 380, 382, 382, 420, 420, 441, 441, 447, 447, 482, 482, 495, 495, 557, 557, 561, 561, 585, 585, 598, 598, 640, 640, 659, 659], "q = (1/2, 0, 0)": [108, 111, 118, 125, 131, 134, 139, 140, 147, 150, 172, 177, 204, 206, 216, 218, 219, 220, 221, 230, 232, 242, 246, 250, 261, 267, 269, 287, 291, 301, 303, 315, 343, 353, 366, 380, 399, 402, 414, 414, 418, 420, 462, 467, 495, 496, 501, 501, 530, 531, 547, 558, 571, 578, 601, 617, 642, 645, 675, 682], "q = (1/2, 1/2, 0)": [118, 118, 122, 122, 137, 137, 146, 146, 153, 153, 161, 161, 184, 184, 188, 188, 202, 202, 224, 224, 229, 229, 246, 246, 274, 274, 285, 285, 328, 328, 336, 336, 350, 350, 361, 361, 382, 382, 418, 418, 439, 439, 452, 452, 484, 484, 498, 498, 537, 537, 560, 560, 583, 583, 597, 597, 646, 646, 666, 666]}, "dispersion_cm-1": {"(ζ, 0, 0)": {"ζ = 0": [0, 0, 0, 112, 131, 152, 166, 168, 171, 172, 178, 183, 191, 192, 193, 216, 217, 218, 226, 232, 234, 254, 258, 264, 270, 281, 284, 287, 297, 303, 305, 324, 327, 346, 353, 380, 390, 395, 422, 440, 440, 447, 451, 451, 456, 481, 499, 507, 543, 548, 559, 563, 569, 581, 595, 603, 646, 658, 666, 686], "ζ = 1/4*": [69, 71, 109, 120, 126, 139, 147, 148, 159, 171, 177, 182, 189, 202, 203, 206, 213, 217, 228, 229, 241, 243, 251, 261, 270, 276, 282, 286, 296, 300, 308, 314, 338, 350, 363, 382, 385, 392, 418, 425, 432, 432, 457, 461, 478, 488, 492, 508, 538, 542, 559, 566, 567, 580, 597, 605, 643, 655, 669, 684], "ζ = 1/2": [108, 111, 118, 125, 131, 134, 139, 140, 147, 150, 172, 177, 204, 206, 216, 218, 219, 220, 221, 230, 232, 242, 246, 250, 261, 267, 269, 287, 291, 301, 303, 315, 343, 353, 366, 380, 399, 402, 414, 414, 418, 420, 462, 467, 495, 496, 501, 501, 530, 531, 547, 558, 571, 578, 601, 617, 642, 645, 675, 682]}, "(0, ζ, 0)": {"ζ = 0": [0, 0, 0, 112, 129, 153, 166, 168, 172, 172, 178, 184, 188, 191, 192, 207, 217, 219, 228, 233, 234, 251, 258, 263, 264, 281, 283, 285, 292, 297, 303, 325, 326, 346, 380, 390, 395, 416, 423, 436, 440, 444, 447, 451, 451, 456, 481, 512, 543, 548, 558, 569, 574, 589, 591, 604, 646, 658, 666, 684], "ζ = 1/4*": [54, 57, 101, 122, 131, 140, 151, 158, 164, 164, 178, 183, 184, 192, 197, 210, 212, 218, 221, 226, 241, 243, 253, 256, 264, 272, 288, 294, 298, 300, 315, 322, 324, 347, 376, 381, 395, 413, 431, 431, 442, 444, 450, 452, 454, 459, 488, 509, 540, 542, 562, 568, 572, 586, 593, 599, 643, 660, 661, 677], "ζ = 1/2": [100, 100, 109, 109, 142, 142, 148, 148, 154, 154, 187, 187, 192, 192, 203, 203, 206, 206, 224, 224, 241, 241, 246, 246, 266, 266, 281, 281, 304, 304, 323, 323, 338, 338, 377, 377, 398, 398, 432, 432, 447, 447, 453, 453, 460, 460, 499, 499, 537, 537, 567, 567, 575, 575, 596, 596, 647, 647, 668, 668]}, "(0, 0, ζ)": {"ζ = 0": [0, 0, 0, 112, 131, 152, 168, 168, 171, 172, 178, 183, 191, 192, 205, 211, 216, 217, 226, 232, 234, 252, 258, 264, 276, 281, 284, 292, 297, 303, 305, 324, 332, 346, 353, 380, 390, 395, 422, 440, 443, 447, 451, 451, 456, 481, 485, 499, 543, 548, 559, 559, 569, 581, 603, 604, 646, 658, 666, 682], "ζ = 1/4*": [36, 42, 77, 101, 115, 143, 160, 168, 170, 183, 185, 188, 192, 194, 203, 206, 216, 219, 224, 233, 239, 244, 250, 262, 266, 281, 288, 290, 300, 301, 312, 321, 337, 344, 359, 377, 389, 392, 424, 435, 436, 439, 458, 459, 462, 478, 484, 494, 543, 548, 559, 559, 572, 581, 602, 603, 645, 659, 663, 680], "ζ = 1/2": [71, 71, 82, 82, 140, 140, 148, 148, 172, 172, 189, 189, 197, 197, 204, 204, 224, 224, 232, 232, 236, 236, 245, 245, 273, 273, 284, 284, 310, 310, 314, 314, 342, 342, 370, 370, 388, 388, 428, 428, 433, 433, 464, 464, 471, 471, 486, 486, 545, 545, 560, 560, 578, 578, 601, 601, 648, 648, 672, 672]}}, "density_of_states": {"bin_width_cm-1": 40, "percent_of_modes": [0, 1, 5, 9, 10, 11, 9, 7, 5, 6, 6, 6, 5, 5, 7, 1, 6, 0]}, "mean_frequency_cm-1": 344, "mean_frequency_by_element_cm-1": {"Ca": 221, "Ru": 235, "Sb": 238, "O": 420}, "debye_temperature_of_the_mean_frequency_K": 659, "widest_gap_cm-1": 23, "branch_groups": [{"branches": 48, "range_cm-1": [0, 517], "kinetic_energy_percent": {"O": 51, "Ca": 25, "Ru": 12, "Sb": 12}}, {"branches": 8, "range_cm-1": [530, 617], "kinetic_energy_percent": {"O": 96}}, {"branches": 4, "range_cm-1": [640, 686], "kinetic_energy_percent": {"O": 95}}], "zero_point_energy_meV_per_atom": 63.9, "vibrational_free_energy_meV_per_atom": {"50 K": 64, "100 K": 63, "200 K": 55, "298 K": 39, "600 K": -46, "1000 K": -214}, "vibrational_entropy_J_per_K_mol_atoms": {"50 K": 0.8, "100 K": 3.9, "200 K": 11.8, "298 K": 18.8, "600 K": 34.0, "1000 K": 46.2}, "isochoric_heat_capacity_J_per_K_mol_atoms": {"50 K": 2.1, "100 K": 7.5, "200 K": 15.5, "298 K": 19.5, "600 K": 23.3, "1000 K": 24.3}, "isochoric_specific_heat_at_298_K_J_per_g_K": 0.489, "mean_on_site_force_constant_N_per_m": {"Ca": 132, "Ru": 401, "Sb": 533, "O": 190}, "rms_displacement_along_one_axis_at_298_K_Å": {"Ca": 0.079, "Ru": 0.053, "Sb": 0.054, "O": 0.08}, "rms_displacement_along_one_axis_at_0_K_Å": {"Ca": 0.047, "Ru": 0.03, "Sb": 0.028, "O": 0.056}, "rms_displacement_by_axis_at_298_K_Å": {"Ca": {"a": 0.08, "b": 0.075, "c": 0.084}, "Ru": {"a": 0.055, "b": 0.052, "c": 0.054}, "Sb": {"a": 0.055, "b": 0.053, "c": 0.055}, "O": {"a": 0.079, "b": 0.08, "c": 0.083}}}, "structure": {"cell": {"a": 5.408, "b": 5.673, "c": 9.338, "beta": 124.3}, "sites": [["Ca", "4e", 0.232, 0.0574, 0.7503], ["Ru", "2a", 0, 0, 0], ["Sb", "2d", 0.5, 0, 0.5], ["O", "4e", 0.152, 0.1901, 0.4503], ["O", "4e", 0.2553, 0.706, 0.4474], ["O", "4e", 0.3544, 0.0382, 0.2516]], "relaxed_in": "r²SCAN", "starting_structure": "a calculated one from the Alexandria database"}, "ground_state": {"method": "r²SCAN", "program": "dft", "energy_above_hull_meV_per_atom": 62, "magnetic_order": "antiferromagnetic"}, "notes_on_the_results": {"notes": ["The zone's boundary is listed only where a wave doubles the cell. The softest mode there has 34% of its kinetic energy on Sb, 24% on O, 22% on Ru and 19% on Ca, and moves the atoms mostly along a.", "The forces are those of its calculated antiferromagnetic order at 0 K.", "The remaining notes are on the crystal's structure and ground state.", "Without a U, the gap in r²SCAN of a compound with moments on an open d shell can be several times too narrow."]}, "run_times": {"this_property": ["r²SCAN single point, 146 runs (spin-polarised): from 2.1 min (40 atoms, 128 k-points) to 21 min (80 atoms, 4×4×4 k-mesh) on 16 vCPUs, summing to 22 h.", "PBEsol+U single point, 3 runs (40 atoms, spin-polarised): from 24 s (24 k-points) to 64 s (96 k-points) on 16 vCPUs (Intel Xeon), summing to 2.0 min.", "PBEsol+U search for the lowest filling of the orbitals (40 atoms, 9 k-points, spin-polarised, light settings): 3.8 min on 4 vCPUs (Intel Xeon).", "PBEsol+U relaxation (40 atoms, 24 k-points, spin-polarised, 6 steps): 29 s on 16 vCPUs (Intel Xeon).", "PBEsol+U single point with band energies, 3 runs (40 atoms, 96 k-points, spin-polarised): from 24 s (bands at 10 k-points) to 94 s (bands at 63 k-points) on 16 vCPUs, summing to 3.1 min.", "PBEsol+U DFPT permittivity and Born charges with their ground state (40 atoms, 32 k-points, further k-points of its own for the field's response, spin-polarised): 2.1 min on 16 vCPUs (AMD EPYC).", "phonopy, phonon spectrum and thermal properties from given force constants (20 atoms): 6 s on 4 vCPUs (AMD EPYC).", "phonopy, phonon density of states from given force constants (20 atoms): 4 s on 4 vCPUs (AMD EPYC).", "phonopy, phonon dispersion from given force constants (20 atoms): 1 s on 4 vCPUs (AMD EPYC).", "Together these used 359 vCPU-hours."]}}